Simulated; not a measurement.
{"formula": "Mg2SbN3", "space_group": "Cmc2_1", "property": "point defect", "of": {"defect": "N vacancy", "site": ["N", "8b", 0.1606, 0.1745, 0.3893]}, "method": {"name": "HSE06 supercell at one k-point, with the atoms held where r²SCAN left them after a search in PBEsol, and corrected for its size", "program": "VASP 6.6.1, with our DFT code for the band gap and the permittivities, and pydefect 0.10.1 for the correction", "known_error": "Seven anion vacancies' levels were 0.5 eV from measured ones on average."}, "notes": ["The remaining notes are on the crystal's structure and ground state.", "The gap in r²SCAN is typically 20 to 30% too narrow, by our tests."], "caution": "Some of these results are doubtful; see the notes after them.", "values": {"host_band_gap_eV": 2.7, "stable_charges": [1, 0], "further_charges_may_be_stable": true, "transition_levels": [{"charges": "+1/0", "above_valence_band_eV": 2.66, "below_conduction_band_eV": 0.04, "kind": "shallow donor"}]}, "structure": {"cell": {"a": 10.257, "b": 5.897, "c": 5.357}, "sites": [["Mg", "8b", 0.1703, 0.1622, 0], ["Sb", "4a", 0, 0.3244, 0.4942], ["N", "4a", 0, 0.347, 0.8752], ["N", "8b", 0.1606, 0.1745, 0.3893]], "relaxed_in": "r²SCAN", "starting_structure": "a calculated one from the Materials Project"}, "ground_state": {"method": "r²SCAN", "program": "our DFT code", "energy_above_hull_meV_per_atom": 0, "magnetic_order": "none"}, "notes_on_the_results": {"notes": ["Charges from +3 to +1 were calculated, in a supercell of 72 atoms whose images lie 10.3 Å apart. There, at one mean-value k-point, away from Γ, VASP relaxed seven defect structures with PBEsol, and then, with r²SCAN, the best at each charge that the defect held. A relaxation stops, often at its first step in the second functional, once it is predicted to gain under 4 meV more in the first or 8 meV in the second, and that gain is counted. One that runs out of steps may have up to 50 meV left. The size correction (after Kumagai and Oba) uses a static permittivity of 8.1 to 10.4 by axis. Of two sites it is on the one that is lowest at a charge of +3, by 1.02 eV in PBEsol. Its other charges were started only there, and on another site its levels may differ.", "VASP then ran HSE06 on two of the defect's structures and on the perfect cell, with the atoms held. Those are the states that were stable in r²SCAN or might become so, and the hybrid hasn't tested any other charge. The valence-band top is the perfect cell's highest level, moved by r²SCAN's step from its k-point to the true top, and the gap of 2.7 eV is HSE06's by our DFT code. These values leave out spin–orbit coupling, which hardly changes the ground state's gap.", "As the Fermi level rises through the gap, the defect's charge seems to go from +1 to 0. (+1/0) is shallow: no supercell had that charge, and a hydrogen-like model with a calculated band mass of 0.24 free-electron masses binds it by roughly 0.042 eV. No negative state was found to be stable in the gap.", "Counting from the valence-band top, the study from r²SCAN's energies, in the same gap, has (+1/0) shallow, about 0.042 eV from the conduction-band bottom by a hydrogen-like model.", "At a charge of +1, its nearest Sb (at first 1.95 Å away) moves about 0.2 Å inwards, and its 3 nearest Mg (at first 2.08 Å away) move by 0.2 to 0.6 Å outwards.", "At a charge of +2, HSE06 leaves a force of 1.0 eV/Å, net of any in the perfect cell, on an atom of a localised state that misses being stable by 0.12 eV, so that state might gain up to some tenths of an eV by relaxing.", "No run was made at a charge of 0, so a deeper state there isn't ruled out. No run was made at a negative charge, since the search stops where PBEsol shows no level of the defect's own for more electrons, so such a state isn't ruled out.", "The study in r²SCAN has these doubts, which the hybrid hasn't tested. A separate search, for the crystal's doping limits, found this defect lower, with a formation energy at the valence-band top of 4.05 eV at a charge of −1, though perhaps on another site. So a stable charge or a level may be missing or wrong here.", "A shallow level's depth isn't the hybrid's own, since the model takes its mass and permittivity from the study in r²SCAN. HSE06 often makes so wide a gap too narrow, by a few tenths of an eV or, in the widest, by over 2 eV, so levels may lie further from one edge or both than is given, and one just inside the true gap may be missed.", "The remaining notes are on the crystal's structure and ground state.", "An estimate puts this formula's other structure higher. It rests on a stored DFT result in our DFT code's r²SCAN+rVV10, shifted by a fit to the scale of our DFT code's r²SCAN. Only the shift depends on a structure that a learned potential relaxed."]}, "run_times": {"this_property": ["Our DFT code, r²SCAN single point (12 atoms, 72 k-points): 8 s on 4 vCPUs (AMD EPYC).", "Our DFT code, HSE06 single point with band energies (12 atoms, 64 k-points, bands at 2 k-points): 38 s on 16 vCPUs (AMD EPYC).", "Our DFT code, r²SCAN single point with band energies (12 atoms, 150 k-points, bands at 4 k-points): 11 s on 4 vCPUs (AMD EPYC).", "Our DFT code, r²SCAN DFPT Γ-point phonons, permittivity and Born charges with their ground state (12 atoms, 96 k-points, further k-points of its own for the field's response): 3.0 min on 4 vCPUs (Intel Xeon Platinum 8488C).", "pydefect, finite-size charge corrections, 11 runs: 1 to 4 s each on 4 vCPUs, summing to 27 s.", "Its runs, timed or not, include those on the perfect crystal, and the semilocal search for the defect's structures."]}}